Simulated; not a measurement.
{"formula": "La3Ni2Ga2", "space_group": "Pbcm", "property": "Bader charges", "method": {"name": "r²SCAN, with Bader's analysis of the density", "program": "our DFT code", "known_error": "In our tests on over 100 crystals, our DFT code's and VASP's mean charges of an element differed by 0.01 e in the median, and by about 0.3 e at most, in perchlorates, where our DFT code's match a calculation with all the electrons."}, "notes": ["Sites are numbered by element in the order of the structure's list, and are given only where an element's atoms differ by 0.05 e or more.", "A Bader charge is not an oxidation state: in a salt it's usually smaller, and in an alloy it also counts how the atoms share the space.", "Our own script averages the atoms' charges, and gives any maximum of the density on a bond between two like atoms of a non-metal or metalloid to those atoms.", "Electrons between the atoms, as in an electride, count as an atom's unless the density has a maximum there."], "structure": {"cell": {"a": 5.717, "b": 8.341, "c": 13.132}, "sites": [["La", "4d", 0.179, 0.253, 0.25], ["La", "8e", 0.3361, 0.5992, 0.5946], ["Ni", "8e", 0.1036, 0.5361, 0.0874], ["Ga", "4c", 0.1477, 0.25, 0], ["Ga", "4d", 0.3115, 0.6058, 0.25]], "relaxed_in": "r²SCAN", "starting_structure": "a calculated one from the Materials Project"}, "values": {"mean_charges_e": {"La": 1.15, "Ni": -0.82, "Ga": -0.9}, "charges_of_unlike_sites_e": {"La1": 1.21, "La2": 1.12, "Ga1": -0.72, "Ga2": -1.07}, "mean_basin_volumes_Å3": {"La": 24.2, "Ni": 18.2, "Ga": 23.7}}, "ground_state": {"method": "r²SCAN", "program": "our DFT code", "energy_above_hull_meV_per_atom": 9, "magnetic_order": "none"}, "run_times": {"this_property": ["Our DFT code, r²SCAN single point with Bader charges (28 atoms, 150 k-points): 79 s on 16 vCPUs (AMD EPYC)."]}}